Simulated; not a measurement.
{"step": "IrCp(CO)2* → IrCp(CO)* + CO*", "covered_by": "O*, 8 in the cell, or 5.0 a nm²", "abbreviations": {"Cp": "cyclopentadienyl, C5H5"}, "face": "Ir(111)", "about": "Part of a network of reactions for the thermal atomic layer deposition of Ir on itself. The slab was cut from the crystal at rev-vdW-DF2's lattice (a = 3.859 Å), and is 11.1 Å thick, with its lowest 67% of atoms held. In rev-vdW-DF2's tests of this slab with Cl, CO and an adatom, a finer k-mesh than the energies' moved an energy of adsorption by up to 0.02 eV (1.0%), a wider cell (where the site was the same) by 0.05 eV (2.3%), and more held layers by 0.06 eV (2.9%), where the percentages are of those energies' mean size.", "method": "Plane-wave PAW DFT in our DFT code. rev-vdW-DF2 made the structures and vibrations, from starts that learned potentials proposed, and r²SCAN+rVV10, optB88-vdW and RPBE are single points on those structures. optB88-vdW is close kin to rev-vdW-DF2, so their agreement shows little. RPBE has no dispersion, so it binds large fragments too weakly, to the slab and to each other. A star marks what is adsorbed. Energies are electronic, with no zero-point energy unless they say so. PET-MAD ran with D3 dispersion. The slab is Ir150, with its lowest 100 atoms held, in a cell of 1.61 nm² by 30 Å, with a dipole correction. Its k-mesh is 2×2 shifted for structures and 3×3 shifted for energies, which are extrapolated from a Gaussian smearing of 0.2 eV. Each energy had a search for lower electronic states. rev-vdW-DF2's also tested for a magnet, and the other methods have spin only where it found one. In a bond or a structure the slab's atoms are marked (s) and the layer's (l), and z is from the slab's highest atom under the layer alone. Atoms count as bonded within 1.22 times the sum of their covalent radii plus 0.1 Å, and hollows of different stacking aren't told apart. Wavenumbers are with the slab held still, so by the reduced mass the stretch of a bond to one of its atoms is too low, by up to about half where that atom is much the lighter. The layer is held still too, so the stretch of a heavy atom's bond to one of its light atoms can be several times too low. The layer's copies are spectators, and whatever the equation names is added to them. Every structure has that same count, which stay whole on the slab but are arranged anew, and its energy is taken against the layer alone, as its own search arranged it, which needn't be the lowest way. What is added can squeeze the spectators into the rest of a small cell, which can cost more than on a wide face at this coverage. Only a metal atom that is added, bare or in a complex, may bond to spectators, and not if one of its ligands is their like. Any other bond to one counts as another species, and so as another step. Whether such a layer would form, or last at a process's temperature, isn't tested here. Each reactant and product is at its lowest found, in a cell of its own with the whole layer. But IrCp(CO)2* was sought by landing the free molecule, so a lower form may lie behind a barrier. A path may pass through such a form, and the values still count from the given one.", "the_layer_alone_in_rev-vdW-DF2": {"copies_by_their_bonds": {"O to 3 Ir": 8}}, "search": "The learned potential PET-MAD began 18 scans and 40 guesses with the bonds half made, tried tops in 96 further arrangements of the spectators, and refined the lowest. DFT tried 3 of its lowest paths, and a lower one may exist. Moves between sites, of the spectators too, are taken to be faster than the step.", "known_errors": ["Against 15 barriers of small molecules on Ru, Rh, Ir and NiAl, derived from measurements (three are those of functionals that match molecular beams, one of them RPBE), the mean absolute error was 0.41 eV (46% of the mean size) in rev-vdW-DF2, 0.50 (55%) in r²SCAN+rVV10, 0.35 (39%) in optB88-vdW and 0.16 (18%) in RPBE. On average rev-vdW-DF2 put the 7 from the gas 0.56 eV (77%) too low, the 5 splittings on the surface 0.29 eV (31%) too low and the 3 recombinations 0.28 eV (22%) too high. In rev-vdW-DF2, 29 differences between them of over 0.2 eV (0.87 on average) were 58% off, and 86% had the right sign. So rev-vdW-DF2 missed our pass mark (0.2 eV and 25%, with differences under 50% off and 85% right in sign). RPBE met it. Trends between faces are barely tested. No measured case had a halogen, a precursor or a large ligand, or was on Mo or a silicide.", "In all 26 whole reactions that were checked against tabulated enthalpies (of metal halides, carbonyls and RuO₄), all four methods put the way from the gaseous precursor to the film too far uphill, by a mean 1.6 to 1.9 eV a molecule (47% to 57% of the mean size). Their spread doesn't show this error, and how it's shared among the steps is unknown.", "That check is of clean faces. Among spectators only two values were checked, water's binding among O on Ru and CO's barrier to burning among O on Rh (with 0.44 of a layer, against the measured 0.5), and the mean absolute error was 0.18 eV (20% of the mean size) in rev-vdW-DF2, 0.33 (37%) in r²SCAN+rVV10, 0.18 (21%) in optB88-vdW and 0.27 (30%) in RPBE. These are too few for a pass.", "A lower arrangement may exist. A fragment that is no step's reactant has seldom had such a start.", "Of 161 random states and tops on covered faces, a search twice as long from another seed found one lower by over 0.1 eV for 29 (18%), by 1.12 eV at most, and only a higher one for 25. It found one for 1 of the 2 that had none.", "In 14 random cases with no spin in the narrower cells, VASP's r²SCAN+rVV10 gave the saddles' heights over their two ends within 0.008 eV of this program's on average (1.0% of their mean size), and 0.04 eV at worst."], "outcome": "The top is a saddle that was converged on DFT's forces, with a negative curvature along its mode. DFT relaxations from its two sides gave the structures before and after it. Those could stop at 0.05 eV/Å, so either may be a shelf and no true minimum.", "top_above_the_reactants_eV": {"covered": {"rev-vdW-DF2": 0.54, "r²SCAN+rVV10": 0.56, "optB88-vdW": 0.53, "RPBE": 0.53, "range": "0.03 eV, 6% of their mean size (0.03 eV without RPBE)"}, "clean": {"rev-vdW-DF2": 0.32, "r²SCAN+rVV10": 0.3, "optB88-vdW": 0.27, "RPBE": -0.06}}, "top_above_the_free_molecule_eV": {"covered": {"rev-vdW-DF2": -2.31, "r²SCAN+rVV10": -2.92, "optB88-vdW": -2.22, "RPBE": 0.11, "range": "3.03 eV, 160% of their mean size (0.70 eV without RPBE)", "signs": "differ, but only by RPBE's"}, "clean": {"rev-vdW-DF2": -3.23, "r²SCAN+rVV10": -3.79, "optB88-vdW": -3.18, "RPBE": -1.43}}, "rise_of_the_top_from_the_clean_face_eV": {"rev-vdW-DF2": 0.92, "r²SCAN+rVV10": 0.86, "optB88-vdW": 0.97, "RPBE": 1.54, "range": "0.68 eV, 63% of their mean size (0.11 eV without RPBE)", "signs": "agree"}, "entrance": "PET-MAD pressed the molecule through the layer onto the slab and lifted it off in several ways, and DFT relaxed only the highest point of the lowest one or two, with the height of its centre held and springs that keep its bonds from stretching far, which can raise it. A point whose layer then moved by over 0.8 Å is passed over, so the easiest way in may be lower. It lay 3.2 Å from the slab, and at -0.46 eV against the free molecule in rev-vdW-DF2. So no clear barrier over the gas was seen, but the potential may hide one further in.", "rates": {"about": "By transition-state theory, at kT/h over the highest in free energy of the top and the two sides, with no tunnelling, diffusion or count of equivalent paths. Where two fragments meet, a constant is per site, and is to be multiplied by both coverages. The adsorbate's atoms vibrate harmonically on a rigid slab, with imaginary modes and those under 50 cm⁻¹ raised to that, which understates the entropy of what is loosely bound. They leave out the layer's own vibrations and the entropy of its arrangements. The products apart have no energy here, so no rise to them is counted.", "°C": [200, 300, 400], "forward": {"rev-vdW-DF2_zero_point_change_to_the_top_eV": -0.02, "rev-vdW-DF2_prefactor_over_the_top_at_300_°C_per_s": "1.1e+13", "log10_rate_constant_per_s": {"rev-vdW-DF2": [7.5, 8.5, 9.2], "r²SCAN+rVV10": [7.3, 8.3, 9.0], "optB88-vdW": [7.5, 8.5, 9.2], "RPBE": [7.6, 8.6, 9.3], "range": [0.3, 0.3, 0.3], "range_without_RPBE": [0.2, 0.2, 0.2]}}, "from_the_gas": {"about": "Of an ideal gas that is trapped at every collision, and then either leaves or takes this step, on 15 sites a nm². It assumes a free way to where the path begins, which may be a ready hole in the layer, so the real chance may be orders of magnitude lower.", "collisions_per_site_and_s_at_10_Pa": [4600.0, 4100.0, 3800.0], "log10_chance_per_collision_if_the_way_in_is_free": {"rev-vdW-DF2": [0.0, 0.0, 0.0], "r²SCAN+rVV10": [0.0, 0.0, 0.0], "optB88-vdW": [0.0, 0.0, 0.0], "RPBE": [-7.5, -7.2, -7.0], "range": [7.5, 7.2, 7.0], "range_without_RPBE": [0.0, 0.0, 0.0]}}}, "in_rev-vdW-DF2": {"apart": {"IrCp(CO)2*": "Ir to 3 Ir; C to 1 Ir (×5)"}, "along_the_path": {"before": {"eV_against_the_top_on_the_structures_mesh": -0.51, "parting_Ir1–C14_Å": 2.09, "bonded": "Ir to 3 Ir; C to 1 Ir (×5)"}, "top": {"eV_against_the_top_on_the_structures_mesh": 0.0, "parting_Ir1–C14_Å": 3.49, "bonded": "Ir to 4 Ir; C to 1 Ir (×4); C to 2 Ir"}, "after": {"eV_against_the_top_on_the_structures_mesh": -0.06, "parting_Ir1–C14_Å": 3.74, "bonded": "Ir to 4 Ir; C to 1 Ir (×4); C to 2 Ir"}}, "at_the_top": {"bonds_to_the_slab_Å": {"Ir1–Ir(s)": [2.52, 2.56, 2.95, 3.01], "C2–Ir(s)": [2.14], "C4–Ir(s)": [2.22], "C6–Ir(s)": [2.23], "C10–Ir(s)": [2.19], "C14–Ir(s)": [1.92, 2.35]}, "own_bonds_Å": {"C2–C4": 1.49, "C4–C6": 1.43, "Ir1–C8": 2.09, "C6–C8": 1.51, "C2–C10": 1.51, "C8–C10": 1.51, "Ir1–C12": 1.87, "C12–O13": 1.16, "C14–O15": 1.17}, "bader_charge_e": -0.14, "bader_charges_e": {"Ir1": 0.31, "C2": -0.09, "C4": -0.09, "C6": -0.08, "C8": -0.08, "C10": -0.08, "C12": 0.92, "O13": -1.09, "C14": 0.86, "O15": -1.06}, "work_function_eV": {"the_layer_alone": 6.11, "with_it": 5.63}, "wavenumbers_cm-1": "192i 34 56 62 71 97 136 161 199 227 253 324 386 404 413 422 431 484 498 604 614 735 751 859 869 899 912 937 952 959 997 1011 1047 1170 1213 1221 1300 1320 1880 1972 2883 2993 3041 3074 3093", "to_the_nearest_spectators_Å": ["H7–O(l) 2.70", "H5–O(l) 2.71", "H3–O(l) 3.18"], "structure_Å": "Ir1 0.00 0.00 1.93; C2 4.17 0.81 1.97; H3 4.91 1.37 2.56; C4 4.16 -0.67 2.08; H5 5.05 -1.24 2.37; C6 2.82 -1.15 2.27; H7 2.62 -2.15 2.65; C8 1.96 0.03 2.65; H9 1.86 0.07 3.75; C10 2.72 1.21 2.09; H11 2.51 2.19 2.53; C12 -0.71 0.98 3.35; O13 -1.18 1.64 4.18; C14 -2.71 -2.18 1.65; O15 -2.90 -2.43 2.77; Ir(s) 1.95 1.16 0.04; Ir(s) -2.04 -1.26 0.10; Ir(s) 0.66 -1.33 -0.15; Ir(s) -0.78 1.19 -0.15; Ir(s) 4.67 1.11 -0.09; Ir(s) 3.34 -1.25 0.10; Ir(s) -3.44 -3.58 -0.10; O(l) 3.30 -4.35 1.23; O(l) 7.37 -2.09 1.25; O(l) 7.48 2.72 1.26"}}, "notes": ["The two faces' tops are bound in unlike ways, so their difference includes a change of path.", "Where a top lies below the reactants or the products, the barrier is only the rise to the higher of those."], "doubts": ["Some of these results are doubtful; see the notes after them."], "notes_on_the_results": {"doubts": ["IrCp(CO)2* has a ring that lies on the surface, and holds its Ir by only one carbon, so it's well on the way to splitting.", "IrCp(CO)2* on the clean face has a ring that lies on the slab, and holds its Ir by only one carbon, so it's well on the way to splitting."]}, "run_times": ["a search for a fragment's layers with the learned potential PET-MAD (179 atoms): 2,130 s on 16 vCPUs (AMD EPYC).", "anneals by molecular dynamics, and relaxations with a learned potential, and not DFT (158 atoms): 141 s on one shared H100.", "relaxations with a learned potential, and not DFT (158 atoms): 1 s on one shared H100.", "rev-vdW-DF2 relaxation of a slab in our DFT code, 4 runs (158 atoms): 162 to 243 s each on 16 vCPUs (AMD EPYC).", "a run of our DFT code that needed more memory, 3 runs (158 to 173 atoms): 214 to 591 s each on 16 vCPUs (AMD EPYC, Intel Xeon).", "rev-vdW-DF2 single point on a slab in our DFT code, with a search for lower electronic states, 3 runs (158 to 173 atoms): 683 to 1,470 s each on 32 vCPUs (AMD EPYC, Intel Xeon).", "a search for a fragment's poses with the learned potential PET-MAD (165 atoms): 2,507 s on 16 vCPUs (AMD EPYC).", "a search for a step's saddles with the learned potential PET-MAD, 2 runs (165 to 173 atoms): 3,074 to 3,478 s each on 16 vCPUs (AMD EPYC).", "a search for a fragment's poses among spectators with the learned potential PET-MAD (173 atoms): 2,283 s on 16 vCPUs (Intel Xeon).", "rev-vdW-DF2 search for a saddle and its ends in our DFT code, with the learned potential PET-MAD choosing the steps (173 atoms): 6,589 s on 16 vCPUs (Intel Xeon).", "r²SCAN+rVV10 single point on a slab in our DFT code, with a search for lower electronic states, 2 runs (158 to 173 atoms): 910 to 964 s each on 16 vCPUs (AMD EPYC).", "optB88-vdW single point on a slab in our DFT code, with a search for lower electronic states, 2 runs (158 to 173 atoms): 325 to 924 s each on 16 vCPUs (AMD EPYC, Intel Xeon).", "RPBE single point on a slab in our DFT code, with a search for lower electronic states, 2 runs (158 to 173 atoms): 221 to 229 s each on 16 vCPUs (AMD EPYC).", "rev-vdW-DF2 single point on a slab in our DFT code, with a search for lower electronic states (158 atoms): 134 s on 16 vCPUs (AMD EPYC).", "rev-vdW-DF2 force constants of an adsorbate by finite differences in our DFT code, 3 runs (173 atoms): 1,727 to 3,187 s each on 16 vCPUs (AMD EPYC, Intel Xeon)."]}